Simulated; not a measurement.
{"formula": "GdV2O4", "space_group": "C2", "property": "effective masses", "method": {"name": "r²SCAN+U without spin–orbit coupling or phonons, as the bare bands' conductivity masses, averaged over each edge's carriers at 300 K", "program": "The DFT code and BoltzTraP2 26.3.1"}, "notes": ["A carrier's mass is the harmonic mean over directions.", "The distance to the next band is the least at one k-point, among the states within 0.1 eV of the edge.", "Spin–orbit coupling on its heavy atoms can change the masses markedly.", "The moments are held in their order, which a real crystal may have lost at 300 K. Another order, even of nearly the same energy, can halve or double a heavy mass.", "Values are capped at 50 mₑ. A heavier mass is only rough, and the interpolation's noise can make it far too light.", "These masses can depend strongly on the U, and with the same U two codes differed by a quarter in one of our tests. Real carriers in such a crystal may hop as small polarons, which are left out.", "The remaining notes are on the crystal's structure and ground state.", "In our tests on oxides, the gap in r²SCAN with a U missed measured ones by 0.5 eV on average, and was about as often too wide as too narrow.", "r²SCAN+U can choose the wrong magnetic order, or give one to a crystal that really has none.", "With a U, an order of the d orbitals can distort a crystal far more than it really does."], "caution": "Some of these results are doubtful; see the notes after them.", "structure": {"cell": {"a": 9.51, "b": 6.943, "c": 6.81, "beta": 134.21}, "sites": [["Gd", "2a", 0, 0, 0], ["Gd", "2b", 0, 0.2473, 0.5], ["V", "4c", 0.0063, 0.6254, 0.7544], ["V", "4c", 0.2478, 0.8696, 0.7538], ["O", "4c", 0.0019, 0.3365, 0.1851], ["O", "4c", 0.0021, 0.9128, 0.3186], ["O", "4c", 0.1827, 0.5818, 0.681], ["O", "4c", 0.1831, 0.6585, 0.1854]], "relaxed_in": "r²SCAN+U (U = 1 eV on V)", "starting_structure": "a calculated one from the Open Quantum Materials Database"}, "values": {"electron_mass_mₑ": 7.9, "electron_masses_by_direction_mₑ": {"along a": 4.7, "along b": 7.8, "normal to the ab plane": 28}, "electron_density_of_states_mass_mₑ": 9.4, "effective_density_of_conduction_states_at_300_K_per_cm3": 7.2e+20, "distance_to_the_next_conduction_band_of_its_spin_eV": 0.01, "hole_mass_mₑ": 10, "hole_masses_by_direction_mₑ": {"along a": 4.3, "along b": 21, "normal to the ab plane": "over 50"}, "hole_density_of_states_mass_mₑ": 13, "effective_density_of_valence_states_at_300_K_per_cm3": 1.2e+21, "distance_to_the_next_valence_band_of_its_spin_eV": 0.0}, "ground_state": {"method": "r²SCAN+U", "program": "dft", "energy_above_hull_meV_per_atom": 54, "magnetic_order": "antiferromagnetic"}, "notes_on_the_results": {"notes": ["Holes: 4.30 mₑ along a, 20.9 along b and 75 normal to the ab plane, with a harmonic mean of 10.2. Their density-of-states mass, with all bands and valleys, is 13.2 mₑ. At the edge's own wavevector, the next band of its spin lies 0.14 eV lower. Among the states within 0.1 eV of the edge, that vertical distance falls to zero.", "The gap of these bands, 0.82 eV, is well under HSE06's, 1.49, but HSE06 can overstate the gaps of such compounds, so either may be the nearer.", "The magnetic cell is twice as large as the crystal's primitive cell. That folds the bands, so the next band can be the same one, brought from another wavevector.", "The remaining notes are on the crystal's structure and ground state.", "The crystal's structure is within 0.1 Å of space group Fddd.", "The crystal's relaxation began in space group I4_1/amd with 14 atoms in the primitive cell, and didn't keep that symmetry.", "Against the structure on which the magnetic orders were first compared, the lowest one's relaxation strains the crystal by up to 3.4% and shifts atoms by up to 0.05 Å."], "on_the_method": {"known_error": "We have no test on magnets or on bands as narrow as its electrons' and holes', whose masses depend strongly on the functional and the U, and whose real carriers often hop as small polarons."}}, "run_times": {"this_property": ["r²SCAN+U single point with band energies, 6 runs (28 atoms, 140 k-points, spin-polarised): from 51 s (bands at 2 k-points) to 4.8 min (bands at 320 k-points) on 16 vCPUs (AMD EPYC), summing to 17 min.", "BoltzTraP2, band interpolation and Boltzmann transport (28 atoms, 16 bands, 421 irreducible k-points): 11 s on 4 vCPUs (AMD EPYC).", "Together these used 4.5 vCPU-hours."]}}